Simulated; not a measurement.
{"formula": "EuZn2As2", "space_group": "P-3m1", "property": "Raman spectrum", "method": {"name": "harmonic modes at Γ, from force constants by displacements in r²SCAN", "program": "The DFT code, with our own scripts for the modes and their symmetries", "known_error": "In our tests on 8 metals, half of 23 measured Raman lines were met within 2.1%, but three were 13 to 15% off."}, "notes": ["Only a few kinds of bond are examined in naming a mode's motion, so it may also stretch others.", "The lines' areas aren't calculated.", "Scattering by magnons is left out.", "The k-points can move a metal's low modes far: in our tests a denser mesh raised one by half in one metal, and made a large imaginary one real in another.", "The remaining notes are on the crystal's structure and ground state.", "r²SCAN can make the volume of a compound of divalent Eu 5% too small.", "r²SCAN can choose the wrong magnetic order in a metal."], "caution": "Some of these results are doubtful; see the notes after them.", "values": {"lines_allowed_by_symmetry": 4, "strongest_line_cm-1": null, "strongest_line_percent_of_area": null, "strongest_line_efficiency_1e-9_per_cm_per_sr": null, "total_efficiency_1e-9_per_cm_per_sr": null, "lines": [{"frequency_cm-1": 70, "symmetry": "Eg", "kinetic_energy_and_motion": "Zn 55%, As 45%"}, {"frequency_cm-1": 123, "symmetry": "A1g", "kinetic_energy_and_motion": "Zn 92%"}, {"frequency_cm-1": 187, "symmetry": "A1g", "kinetic_energy_and_motion": "As 92%"}, {"frequency_cm-1": 197, "symmetry": "Eg", "kinetic_energy_and_motion": "As 55%, Zn 45%; stretches Zn–As"}], "optical_modes_by_where_symmetry_allows_them": {"Raman": "2A1g + 2Eg", "infrared": "2A2u + 2Eu"}}, "structure": {"cell": {"a": 4.205, "c": 7.07}, "sites": [["Eu", "1a", 0, 0, 0], ["Zn", "2d", "1/3", "2/3", 0.3673], ["As", "2d", "1/3", "2/3", 0.7334]], "relaxed_in": "r²SCAN", "starting_structure": "a calculated one from the Materials Project"}, "ground_state": {"method": "r²SCAN", "program": "dft", "energy_above_hull_meV_per_atom": 0, "magnetic_order": "ferromagnetic", "kind_of_order_is_decided_in_this_method": false}, "notes_on_the_results": {"notes": ["In r²SCAN the crystal has no gap, so any laser would be in resonance.", "A separate calculation of its harmonic spectrum, by frozen waves, found no imaginary mode at its own wavevectors.", "The remaining notes are on the crystal's structure and ground state.", "Learned potentials relaxed some other structures of this formula and put them higher, and DFT didn't calculate them, so one may still be lower.", "The magnetic order is undecided, since the lowest states are too close to rank with confidence.", "r²SCAN puts europium's filled 4f states too high, which often closes a gap, and then makes its magnetic order unreliable. In that functional the crystal's electrons nearly fill whole bands, so the real one may well be a semiconductor."]}, "run_times": {"this_property": ["r²SCAN finite-difference Γ-point phonons with their ground state (5 atoms, 972 k-points, spin-polarised): 4.0 min on 16 vCPUs (Intel Xeon)."]}}